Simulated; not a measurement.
{"formula": "MoMn2", "space_group": "P6_3/mmc", "property": "orbital make-up of the electronic states", "method": {"name": "r²SCAN, with Löwdin's projections of the states", "program": "our DFT code", "known_error": "In our tests on 61 crystals, our DFT code and VASP agreed within 0.05 eV on a centre and 1 point on a share nine times in ten, but another choice of orbitals often changes a share by 10 to 60% of itself, and typically moves a centre by 0.1 eV, or by 0.3 for an early metal's d and 0.7 for a metal's p."}, "notes": ["Our DFT code projects the states on free atoms' orbitals, made orthogonal by Löwdin's method, and our own script averages over energy, so counts and shares are approximate.", "A shell's centre is the mean energy of the middle 80% of its filled states, over all its element's atoms, and its marks are the means around their 10% and 90% points. Its count includes its share of the bonds, so a formally empty shell has one too.", "Energies are from the Fermi level, and states are counted down to −12 eV, or −17 for Mo 4d. A shell may have gaps between its marks, so its centre is a mean and needn't be a level. Weight in a distant band can pull a mark far out, and the centre too.", "Densities of states are of both spins, and are converged to about 5%, except beside narrow peaks and in dips. Those at the Fermi level are averaged over about 0.1 eV, so beside a steep edge they take in its tail.", "The rest of the states lies in shells that aren't named, such as most elements' outer s, or in no orbital, as between the atoms. Most metals' empty p shells aren't projected on, so their neighbours' counts and shares take in part of that weight.", "The remaining notes are on the crystal's structure and ground state.", "r²SCAN can give a metal moments that are too large, or that the real one lacks, and can choose the wrong order."], "caution": "The crystal's structure or ground state is in some doubt; see the notes after the results.", "structure": {"cell": {"a": 4.901, "c": 7.805}, "sites": [["Mo", "4f", "1/3", "2/3", 0.0742], ["Mn", "2a", 0, 0, 0], ["Mn", "6h", 0.8269, 0.6538, 0.25]], "relaxed_in": "r²SCAN", "starting_structure": "a calculated one from the Open Quantum Materials Database"}, "values": {"filled_shells": {"Mo 4d": {"electrons_per_atom": 5.4, "centre_eV": -2.28, "lower_mark_eV": -4.6, "upper_mark_eV": -0.5}, "Mn 3d": {"electrons_per_atom": 5.7, "centre_eV": -2.91, "lower_mark_eV": -4.5, "upper_mark_eV": -0.9}}, "states_at_the_fermi_level_per_eV_per_atom": 0.75, "mean_states_per_eV_per_atom_in_ranges_from_the_fermi_level": {"−1.5 to 0 eV": 0.98, "−0.3 to 0 eV": 0.66, "0 to 0.3 eV": 0.92, "0 to 1.5 eV": 1.02}, "shares_at_the_fermi_level_percent": {"Mn 3d": 55, "Mo 4d": 38, "the rest": 6}, "states_at_the_fermi_level_per_eV_per_atom_of_its_element": {"Mo 4d": 0.85, "Mn 3d": 0.62}}, "ground_state": {"method": "r²SCAN", "program": "our DFT code", "energy_above_hull_meV_per_atom": 99, "magnetic_order": "antiferromagnetic"}, "notes_on_the_results": {"notes": ["Within 1.5 eV of the Fermi level the density of states, per eV and atom and averaged over about 0.1 eV, is highest (1.56) at the lower end of that range. Within 1.5 eV of the Fermi level it is lowest (0.62) at −0.15 eV.", "The remaining notes are on the crystal's structure and ground state.", "A non-collinear magnetic order, of which none was calculated, is likely to be lower.", "In its magnetic order, a distortion strains the crystal by up to 0.5% and shifts atoms by up to 0.05 Å, which is averaged out in the structure that is given."]}, "run_times": {"this_property": ["Our DFT code, r²SCAN single point with density of states (24 atoms, 175 k-points, 936-point k-mesh for the density of states, spin-polarised): 1.9 min on 16 vCPUs (AMD EPYC)."]}}